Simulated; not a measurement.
{"title": "On bare bixbyite Y₂O₃(111), one Y atom takes 3 HCOO", "sort": "removal by an acid", "process": "A model of a step in thermal atomic layer etching. Materials and reagents are varied systematically, so this pair needn't be a known or workable etch.", "surface": "bare bixbyite Y₂O₃(111). The reacting atom is one of the top Y atoms, chosen for its low coordination. It starts with 5 O as neighbours.", "notation": "Each energy is that of its equation's right side less the left, so it's negative where energy is released. What isn't in square brackets is a gas.", "series": [{"series": "On oxides, a metal atom takes 3 HCOO", "what_changes": "the surface", "here": "bare bixbyite Y₂O₃(111)"}, {"series": "On the (111) face of a bixbyite oxide, a metal atom takes 3 HCOO", "what_changes": "the compound", "here": "Y₂O₃"}, {"series": "On bare bixbyite Y₂O₃(111), one Y atom takes 3 of an anionic ligand", "what_changes": "the ligand", "here": "HCOO"}, {"series": "On bare bixbyite Y₂O₃(111), one Y atom takes one HCOO after another", "what_changes": "their number", "here": 3}, {"series": "On oxides, a metal atom takes as many HCOO as its valence", "what_changes": "the surface", "here": "bare bixbyite Y₂O₃(111)"}], "method": {"slab": "The slab was cut from the bulk crystal, with 3 trilayers, of which the lowest is held. Its back is bare and relaxed. For this record DFT relaxed all but the 40 held atoms of the slab's 120 (Y₄₈O₇₂), in a periodic cell of 14.97 by 14.97 Å at 120° (1.94 nm²) that is 27.5 Å high.", "dft": "Plane-wave PAW DFT in our DFT code, with a cutoff of 570 eV (around which the plane waves fade out), the Γ point alone, Gaussian smearing of 0.02 eV and a dipole correction. Each gas is one molecule in a box, at the same cutoff. Structures were converged on r²SCAN+rVV10's own forces, to 0.03 eV/Å unless a doubt says otherwise, by our optimiser, in which a learned potential only chooses the next point. Each energy is then a single point with a search for lower electronic states, magnetic ones included. The values in HSE06-D3(BJ), rev-vdW-DF2, RPBE and ωB97M-V are such single points on r²SCAN+rVV10's structures, and not those methods' own minima or saddles. RPBE has no dispersion term, so can put a state that dispersion binds, as it does a large adsorbed molecule, far too high.", "search": "Each changed surface was searched with the potential PET-MAD-S 1.6, learned from r²SCAN without spin, with D3(BJ) added, in 480 relaxations from random starts, short hot dynamics, ligands placed anew, hops of anions and hops of protons. Only forms in which every ligand is whole and bonded to the reacting atom, and no other metal atom has moved by over 1.6 Å, were counted. Those counts include a deeper search, from new starts and with more moves of anions, for the surface with 2 HCOO on its Y atom and 2 H on its O atoms, the surface with 3 HCOO on its Y atom and 3 H on its O atoms and the surface without its Y atom and with 3 H in its place. For the surface with 3 HCOO on its Y atom and 3 H on its O atoms, DFT also relaxed a form that was found from another start. The vacancy was also searched without the limit on moves, which gained 0.1 eV at most. More starts were then made from these states' forms and their relatives' (with other ligands, or more or fewer, on this slab or a like one), and most were first relaxed and ranked with a second learned potential. Such a start led DFT to the given form of [the surface with 2 HCOO on its Y atom and 2 H on its O atoms] and [the surface with 3 HCOO on its Y atom and 3 H on its O atoms]. This record's counts and times leave out that ranking, and the starts that weren't kept. Molecules' shapes and spins were searched with the learned potential OrbMol-v2. DFT relaxed the lowest one or few of each, and its own lowest is given. A lower form may exist.", "crystal": "The bulk crystal is Y₂O₃ in the space group Ia-3, relaxed in r²SCAN+rVV10, with a 3×3×3 mesh of k-points."}, "known_errors": ["This sort missed our check against whether acetylacetone etches oxide powders continuously, a little or not at all, which tests only an order. Over 9 cases, the energy of an atom's whole removal from one flat face in r²SCAN+rVV10 put 7 of 20 like pairs (35%) in the measured order, where the mark was 75% and chance gives 50%. So these energies alone don't tell which oxides an acid etches. No other acid was tested. Split afterwards, 4 of 6 pairs of one valence were right, but only 3 of the other 14. The likely reason is that these energies lack the entropy of the gas that is used up, and so favour a metal that takes more ligands.", "A search with twice the effort and another seed led DFT to a form of one of the changed surfaces over 0.1 eV lower in 11 of 46 repeated cases (by up to 1.33 eV). Those repeats were made without any deeper search. On halides, slabs with 1.5 to 2.1 times the atoms changed 12 cases' energies by 0.076 eV on average (2.1% of their mean size), and by at most 0.22. VASP, on the same structures and where it found the same total moments, changed 26 cases' energies by 0.035 eV on average (1.3% of their mean size), and by at most 0.18. A finer k-mesh changed 24 cases' energies by 0.007 eV on average (0.2% of their mean size), and by at most 0.08.", "With two or more ligands on the atom, one search alone can miss a far lower form. ", "Molecules and crystals passed our check of the changes between like cases, against measured or tabulated enthalpies, which include the vibrations that these energies lack. r²SCAN+rVV10's mean errors, with their shares of the enthalpies' mean size, were 0.17 eV (5%) for 19 sublimations of halides, 0.10 eV (9%) for 13 gaseous dimers and adducts, 0.31 eV (33%) for 9 gas reactions that each exchange two to four F for Cl (half of it from InF₃ alone) and 0.33 eV (35%) for 4 reactions that form gaseous acetylacetonates. In the first two groups its values mostly lie above the enthalpies. On r²SCAN+rVV10's structures the four shares were 4, 8, 50 and 52% in HSE06-D3(BJ); 11, 10, 39 and 46% in rev-vdW-DF2; 43, 42, 41 and 53% in RPBE; 4, 5, 35 and 24% in ωB97M-V.", "Energies are electronic ones, extrapolated to no smearing, with no zero-point, thermal or entropy terms and no spin–orbit coupling. They hold for this slab and coverage, and the slab's size wasn't varied for this case.", "These are differences between minima. No barrier was calculated, nor any decomposition of the ligands, and each gas is the one written molecule, though some would condense or form larger ones."], "values": [{"quantity": "energy to take up the last ligand from its acid", "definition": "[the surface with 2 HCOO on its Y atom and 2 H on its O atoms] + HCOOH → [the surface with 3 HCOO on its Y atom and 3 H on its O atoms]", "eV": {"r²SCAN+rVV10": -2.46, "HSE06-D3(BJ)": -2.31, "rev-vdW-DF2": -2.16, "RPBE": -1.37, "ωB97M-V": -2.49}, "agreement": "The 4 methods with dispersion agree on the sign, and span 0.33 eV, or 13% of r²SCAN+rVV10's value. RPBE, without dispersion, has the same sign as r²SCAN+rVV10."}, {"quantity": "energy for the atom to leave with its ligands", "definition": "[the surface with 3 HCOO on its Y atom and 3 H on its O atoms] → [the surface without its Y atom and with 3 H in its place] + Y(HCOO)₃", "eV": {"r²SCAN+rVV10": 6.9, "HSE06-D3(BJ)": 6.83, "rev-vdW-DF2": 6.18, "RPBE": 3.94, "ωB97M-V": 7.19}, "agreement": "The 4 methods with dispersion agree on the sign, and span 1.01 eV, or 15% of r²SCAN+rVV10's value. RPBE, without dispersion, has the same sign as r²SCAN+rVV10."}, {"quantity": "energy of the whole removal from this site", "definition": "[the starting surface] + 3 HCOOH → [the surface without its Y atom and with 3 H in its place] + Y(HCOO)₃", "eV": {"r²SCAN+rVV10": -0.9, "HSE06-D3(BJ)": -0.71, "rev-vdW-DF2": -0.76, "RPBE": -0.99, "ωB97M-V": -0.83}, "agreement": "The 4 methods with dispersion agree on the sign, and span 0.19 eV, or 21% of r²SCAN+rVV10's value. RPBE, without dispersion, has the same sign as r²SCAN+rVV10."}, {"quantity": "energy of the whole removal from the bulk crystal", "definition": "[one Y atom's share of the bulk crystal] + 3 HCOOH → Y(HCOO)₃ + 1.5 H₂O", "eV": {"r²SCAN+rVV10": 0.51, "HSE06-D3(BJ)": 0.69, "rev-vdW-DF2": 0.48, "RPBE": -0.11, "ωB97M-V": 0.55}, "agreement": "The 4 methods with dispersion agree on the sign, and span 0.21 eV, or 41% of r²SCAN+rVV10's value. RPBE, without dispersion, has the opposite sign to r²SCAN+rVV10."}], "notes": ["In the search for the surface with 2 HCOO on its Y atom and 2 H on its O atoms, the learned potential met a form 0.78 eV below the given one, in which a ligand was no longer bonded to the reacting atom, and which DFT didn't calculate. That form was passed over, so the state may be metastable.", "With 2 HCOO, 1 of the surface's own O has changed site. That state's energy includes this, on which the methods can differ much.", "With 3 HCOO, 2 of the surface's own O have changed site. That state's energy includes this, on which the methods can differ much."], "states": {"about": "All of these are r²SCAN+rVV10's, unless a key names another method. An atom's number is its place in the cell, and a bonded neighbour is any atom within about 1.3 times the sum of the covalent radii. A slab's gap and edges are those of the whole thin slab at its k-points, surface states and underside included, so they aren't the material's own. Where a molecule has no bound empty level, its LUMO is a state of its box. The dipole is the whole cell's, and is positive where its positive end is on top. Numbers differ from state to state. Positions are those of the reacting atom, its ligands and their bonded neighbours, or of the atoms around a vacancy, with the vacuum along +z.", "each": [{"state": "the starting surface", "formula": "Y₄₈O₇₂", "bonded_neighbours_Å": {"Y106": "O115 2.18, O80 2.20, O111 2.24, O109 2.24, O88 2.40"}, "bonds_that_tie_it_to_the_surface_Å": {"Y106": [2.18, 2.2, 2.24, 2.24, 2.4]}, "bader_charges_e": {"Y106": 2.19}, "gap_eV": {"r²SCAN+rVV10": 3.51, "HSE06-D3(BJ)": 4.38}, "band_edges_from_the_vacuum_eV": {"r²SCAN+rVV10": {"highest_filled": -5.7, "lowest_empty": -2.19}, "HSE06-D3(BJ)": {"highest_filled": -6.37, "lowest_empty": -1.99}}, "dipole_e_Å": 0.0, "positions_Å": "O80 9.28 3.36 11.06; O88 9.46 0.75 12.39; Y106 9.36 3.00 13.22; O109 7.29 2.23 13.59; O111 9.39 5.20 13.59; O115 11.37 2.33 13.72"}, {"state": "the surface with 2 HCOO on its Y atom and 2 H on its O atoms", "formula": "Y₄₈C₂H₄O₇₆", "other_starts_relaxed_by_dft_lie_higher_by_eV": [0.25, 0.25, 0.43, 1.1], "bonded_neighbours_Å": {"Y106": "O115 2.17, O109 2.20, O88 2.24, O80 2.25, O123 2.46, O127 2.47", "H121": "O111 0.96", "H122": "O119 0.96"}, "bonds_that_tie_it_to_the_surface_Å": {"Y106": [2.17, 2.2, 2.24, 2.25]}, "ligands'_bonds_to_metal_atoms_Å": ["HCOO: O123–Y106 2.46, O125–Y99 2.50, O125–Y103 2.82", "HCOO: O127–Y101 2.83, O127–Y104 2.49, O127–Y106 2.47, O129–Y101 2.45"], "rise_from_its_starting_place_Å": 0.04, "bader_charges_e": {"Y106": 2.21, "O123": -1.28, "O125": -1.34, "O127": -1.35, "O129": -1.27, "sum over the ligands": -1.71}, "gap_eV": {"r²SCAN+rVV10": 3.57, "HSE06-D3(BJ)": 4.43}, "dipole_e_Å": 0.15}, {"state": "the surface with 3 HCOO on its Y atom and 3 H on its O atoms", "formula": "Y₄₈C₃H₆O₇₈", "other_starts_relaxed_by_dft_lie_higher_by_eV": [0.46, 0.86, 0.86, 1.03, 1.76, 1.77, 1.85, 1.86], "bonded_neighbours_Å": {"Y106": "O109 2.08, O88 2.20, O80 2.20, O134 2.41, O126 2.41, O130 2.48", "H121": "O115 0.96", "H122": "O118 0.96", "H123": "O111 0.96"}, "bonds_that_tie_it_to_the_surface_Å": {"Y106": [2.08, 2.2, 2.2]}, "ligands'_bonds_to_metal_atoms_Å": ["HCOO: O124–Y99 2.36, O126–Y106 2.41", "HCOO: O128–Y103 2.44, O130–Y98 2.46, O130–Y103 2.60, O130–Y106 2.48", "HCOO: O132–Y101 2.46, O134–Y104 2.44, O134–Y106 2.41"], "rise_from_its_starting_place_Å": 0.06, "bader_charges_e": {"Y106": 2.21, "O124": -1.33, "O126": -1.3, "O128": -1.27, "O130": -1.36, "O132": -1.26, "O134": -1.36, "sum over the ligands": -2.52}, "gap_eV": {"r²SCAN+rVV10": 3.57, "HSE06-D3(BJ)": 4.43}, "band_edges_from_the_vacuum_eV": {"r²SCAN+rVV10": {"highest_filled": -5.47, "lowest_empty": -1.9}, "HSE06-D3(BJ)": {"highest_filled": -6.12, "lowest_empty": -1.69}}, "dipole_e_Å": 0.24, "positions_Å": "O80 9.27 3.44 11.17; O88 9.58 0.84 12.41; Y98 13.42 3.16 12.88; Y99 7.37 -0.08 13.11; Y101 11.44 6.75 13.17; Y103 11.46 0.05 13.21; Y104 7.52 6.65 13.21; Y106 9.12 2.81 13.28; O109 7.15 2.15 13.36; O111 11.27 8.91 14.32; O115 1.79 5.24 14.34; O118 13.22 -1.17 14.21; H121 1.69 5.33 15.30; H122 13.23 -1.15 15.17; H123 11.34 8.83 15.27; O124 8.61 -0.01 15.12; C125 8.78 0.95 15.91; O126 9.05 2.13 15.59; H127 8.69 0.74 16.99; O128 11.67 0.78 15.53; C129 11.66 2.00 15.31; O130 11.42 2.48 14.13; H131 11.88 2.72 16.11; O132 10.56 6.18 15.40; C133 9.69 5.32 15.30; O134 9.09 5.04 14.17; H135 9.37 4.73 16.17"}, {"state": "HCOOH", "formula": "CH₂O₂", "bonded_neighbours_Å": {"H1": "O2 0.97"}, "bader_charges_e": {"H1": 0.59, "O4": -1.21}}, {"state": "the surface without its Y atom and with 3 H in its place", "formula": "Y₄₇H₃O₇₂", "other_starts_relaxed_by_dft_lie_higher_by_eV": [0.07, 0.17], "bonded_neighbours_Å": {"H120": "O108 0.97", "H121": "O110 0.96", "H122": "O114 0.96", "O80": "Y60 2.18, Y53 2.19, Y68 2.25", "O108": "H120 0.97, Y106 2.28, Y99 2.29", "O88": "Y99 2.20, Y68 2.22, Y103 2.22", "O114": "H122 0.96, Y103 2.25, Y98 2.29", "O110": "H121 0.96, Y104 2.28, Y101 2.30"}, "gap_eV": {"r²SCAN+rVV10": 3.47, "HSE06-D3(BJ)": 4.33}, "dipole_e_Å": 0.17, "positions_Å": "O80 9.27 3.40 10.96; O88 9.50 0.53 12.39; O108 7.21 2.18 13.59; O110 9.44 5.61 14.13; O114 11.70 2.14 14.16; H120 8.04 2.54 13.25; H121 9.41 4.77 14.59; H122 11.26 2.61 14.87"}, {"state": "Y(HCOO)₃", "formula": "YC₃H₃O₆", "bonded_neighbours_Å": {"Y1": "O8 2.29, O4 2.29, O10 2.29, O12 2.29, O2 2.29, O6 2.29, C3 2.63, C7 2.63, C11 2.63"}, "bader_charges_e": {"Y1": 2.31, "O2": -1.27, "O4": -1.27, "O6": -1.27, "O8": -1.27, "O10": -1.27, "O12": -1.27}, "homo_lumo_gap_eV": {"r²SCAN+rVV10": 5.91, "HSE06-D3(BJ)": 7.29}, "positions_Å": "Y1 8.96 7.95 9.07; O2 10.90 6.78 8.67; C3 11.52 7.87 8.46; O4 10.94 8.99 8.55; H5 12.59 7.83 8.21; O6 7.74 8.51 7.21; C7 7.16 7.39 7.25; O8 7.44 6.52 8.13; H9 6.41 7.15 6.48; O10 8.11 9.47 10.57; C11 8.21 8.62 11.50; O12 8.67 7.45 11.29; H13 7.90 8.89 12.51"}, {"state": "H₂O", "formula": "H₂O", "bonded_neighbours_Å": {"H1": "O2 0.96"}, "bader_charges_e": {"H1": 0.57, "O2": -1.14}}]}, "run_times": ["r²SCAN+rVV10 relaxation in our DFT code, with the learned potential PET-MAD choosing the steps, 24 runs (120 to 135 atoms): 59 to 414 s each on 16 vCPUs (AMD EPYC, AMD EPYC 9755, Intel Xeon).", "r²SCAN+rVV10 single point in our DFT code, with a search for lower electronic states, 24 runs (120 to 135 atoms): 119 to 469 s each on 16 vCPUs (AMD EPYC, AMD EPYC 9755, Intel Xeon).", "search for low forms with the learned potential PET-MAD and D3(BJ), 9 runs (122 to 135 atoms): 1,345 to 3,809 s each on 16 vCPUs (AMD EPYC, Intel Xeon).", "search for low forms with the learned potential PET-MAD and D3(BJ) (120 atoms): 2,345 s on 32 vCPUs (AMD EPYC).", "rev-vdW-DF2 single point in our DFT code, with a search for lower electronic states, 5 runs (120 to 135 atoms): 70 to 190 s each on 16 vCPUs (AMD EPYC, AMD EPYC 9755).", "RPBE single point in our DFT code, with a search for lower electronic states, 5 runs (120 to 135 atoms): 60 to 140 s each on 16 vCPUs (AMD EPYC, AMD EPYC 9755, Intel Xeon).", "HSE06-D3(BJ) single point in our DFT code, with a search for lower electronic states, 3 runs (120 to 122 atoms): 18 to 21 s each on one H200.", "ωB97M-V single point in our DFT code, with a search for lower electronic states, 2 runs (120 to 122 atoms): 44 to 51 s each on one H200.", "HSE06-D3(BJ) single point in our DFT code, with a search for lower electronic states, 2 runs (130 to 135 atoms): 23 s each on one H100.", "ωB97M-V single point in our DFT code, with a search for lower electronic states, 3 runs (122 to 135 atoms): 57 to 59 s each on one H100.", "search for a molecule's low forms with the learned potential OrbMol-v2, 3 runs (3 to 13 atoms): 8 to 31 s each on 8 vCPUs (AMD EPYC, Intel Xeon).", "r²SCAN+rVV10 relaxation of a molecule in our DFT code, with the learned potential OrbMol-v2 choosing the steps, 3 runs (3 to 13 atoms): 14 to 26 s each on 16 vCPUs (AMD EPYC).", "r²SCAN+rVV10 single point of a molecule in our DFT code, with a search for lower electronic states, 2 runs (3 to 5 atoms): 32 to 40 s each on 8 vCPUs (AMD EPYC).", "rev-vdW-DF2 single point of a molecule in our DFT code, with a search for lower electronic states, 2 runs (3 to 5 atoms): 18 to 21 s each on 8 vCPUs (AMD EPYC).", "RPBE single point of a molecule in our DFT code, with a search for lower electronic states, 2 runs (3 to 5 atoms): 11 to 13 s each on 8 vCPUs (AMD EPYC).", "HSE06-D3(BJ) single point of a molecule in our DFT code, with a search for lower electronic states, 2 runs (3 to 5 atoms): 20 to 28 s each on 8 vCPUs (AMD EPYC).", "ωB97M-V single point of a molecule in our DFT code, with a search for lower electronic states, 2 runs (3 to 5 atoms): 66 to 72 s each on 8 vCPUs (AMD EPYC).", "r²SCAN+rVV10 single point of a molecule in our DFT code, with a search for lower electronic states (13 atoms): 43 s on 16 vCPUs (AMD EPYC).", "rev-vdW-DF2 single point of a molecule in our DFT code, with a search for lower electronic states (13 atoms): 56 s on 16 vCPUs (Intel Xeon).", "RPBE single point of a molecule in our DFT code, with a search for lower electronic states (13 atoms): 17 s on 16 vCPUs (AMD EPYC).", "HSE06-D3(BJ) single point of a molecule in our DFT code, with a search for lower electronic states (13 atoms): 70 s on 16 vCPUs (Intel Xeon).", "ωB97M-V single point of a molecule in our DFT code, with a search for lower electronic states (13 atoms): 495 s on 16 vCPUs (Intel Xeon).", "r²SCAN+rVV10 single point of the bulk crystal in our DFT code, with a search for lower electronic states (40 atoms): 28 s on 16 vCPUs (AMD EPYC).", "rev-vdW-DF2 single point of the bulk crystal in our DFT code, with a search for lower electronic states (40 atoms): 12 s on 16 vCPUs (AMD EPYC).", "RPBE single point of the bulk crystal in our DFT code, with a search for lower electronic states (40 atoms): 16 s on 16 vCPUs (AMD EPYC).", "HSE06-D3(BJ) single point of the bulk crystal in our DFT code, with a search for lower electronic states (40 atoms): 26 s on one H200.", "ωB97M-V single point of the bulk crystal in our DFT code, with a search for lower electronic states (40 atoms): 66 s on one H200."]}